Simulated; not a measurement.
{"formula": "Li2MgFeF6", "space_group": "P1", "property": "Bader charges", "method": {"name": "r²SCAN+U (U = 2.5 eV on Fe), with Bader's analysis of the density", "program": "our DFT code", "known_error": "In our tests on over 100 crystals, our DFT code's and VASP's mean charges of an element differed by 0.01 e in the median, and by about 0.3 e at most, in perchlorates, where our DFT code's match a calculation with all the electrons."}, "notes": ["A Bader charge is not an oxidation state: in a salt it's usually smaller, and in an alloy it also counts how the atoms share the space.", "Our own script averages the atoms' charges, and gives any maximum of the density on a bond between two like atoms of a non-metal or metalloid to those atoms.", "The remaining notes are on the crystal's structure and ground state.", "In our tests on five chlorides and bromides, the gap in r²SCAN with a U was up to 1.5 eV too narrow. We have tested no fluoride, whose gap may be several eV too narrow.", "r²SCAN+U can choose the wrong magnetic order, or give one to a crystal that really has none."], "caution": "The crystal's structure or ground state is in some doubt; see the notes after the results.", "structure": {"cell": {"a": 5.064, "b": 5.07, "c": 5.441, "alpha": 116.76, "beta": 91.18, "gamma": 119.66}, "sites": [["Li", "1a", 0, 0, 0], ["Li", "1a", 0.4879, 0.9814, 0.4921], ["Mg", "1a", 0.6979, 0.4067, 0.1135], ["Fe", "1a", 0.2011, 0.4109, 0.62], ["F", "1a", 0.0927, 0.8898, 0.3214], ["F", "1a", 0.299, 0.9243, 0.8346], ["F", "1a", 0.4192, 0.5225, 0.3176], ["F", "1a", 0.607, 0.5329, 0.8336], ["F", "1a", 0.7939, 0.225, 0.332], ["F", "1a", 0.8956, 0.2116, 0.8323]], "relaxed_in": "r²SCAN+U (U = 2.5 eV on Fe)", "starting_structure": "a calculated one from the Alexandria database"}, "values": {"mean_charges_e": {"Li": 0.92, "Mg": 1.79, "Fe": 1.6, "F": -0.87}, "mean_basin_volumes_Å3": {"Li": 3.0, "Mg": 4.5, "Fe": 9.6, "F": 13.8}}, "ground_state": {"method": "r²SCAN+U", "program": "our DFT code", "energy_above_hull_meV_per_atom": 24, "magnetic_order": "ferromagnetic", "kind_of_order_is_decided_in_this_method": false}, "notes_on_the_results": {"notes": ["The remaining notes are on the crystal's structure and ground state.", "The magnetic order is undecided, since the lowest states are too close to rank with confidence."]}, "run_times": {"this_property": ["Our DFT code, r²SCAN+U single point with Bader charges (10 atoms, 384 k-points, spin-polarised): 61 s on 16 vCPUs (Intel Xeon)."]}}